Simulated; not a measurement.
{"reaction": "SiF(OMe)3 → SiF(OMe)2 + OMe", "what": "Loss of OMe from fluorotrimethoxysilane as a radical, in the gas", "ligands": {"OMe": "methoxo"}, "about": "Each species is calculated as one uncharged molecule in vacuum, in its lowest form found, whatever its form in a real solid, liquid or vapour. Molecules are chosen to fill series, and some have never been made.", "series": ["Loss of OMe from MF(OMe)3 as a radical, in the gas", "Loss of X from SiFX3 as a radical, in the gas", "Loss of OMe from Si(OMe)3Z as a radical, in the gas", "Loss of OMe from Si(OMe)ₙF₄₋ₙ as a radical, in the gas"], "method": {"program": "The DFT code, in Gaussian basis sets, with all electrons and scalar relativity (X2C).", "structures": "Shapes, conformers and spins were searched with the learned potential OrbMol-v2. The lowest few of each spin were then relaxed in PBE0-D3(BJ), which also gave the harmonic vibrations. That used x2c-TZVPPall on C and H, and the energies' basis on other atoms.", "energies": "Single points on those structures, each with a search for lower electronic states, in x2c-TZVPPall (quadruple zeta from K on) with added diffuse functions, and with no counterpoise correction. Open shells are unrestricted, and so is a singlet where that lowers it. Each species has the spin that is lowest in ωB97M-V, which is the main method. ωB97M(2) is a double hybrid.", "CCSD(T)": "On restricted Hartree–Fock orbitals, in x2c-TZVPPall, plus MP2's change on going to x2c-QZVPPall with added diffuse functions. Hf to Hg instead have cc-pwCVTZ-PP and cc-pwCVQZ-PP, with core potentials. The valence is correlated, with any shells just under it, and the rest is frozen. It isn't extrapolated to a complete basis.", "thermal_terms": "An ideal gas at 1 bar, of rigid rotors with PBE0-D3(BJ)'s unscaled harmonic vibrations. The entropy of modes under about 100 cm⁻¹ is damped by Grimme's formula. Only one conformer counts, so entropies and free energies of floppy molecules are rough. All the methods share these terms, and the spin–orbit shift.", "charges_and_bond_orders": "Intrinsic charges and spin populations come from the DFT code's own form of intrinsic atomic orbitals, and bond orders are Wiberg–Mayer indices in similar orbitals.", "spin_orbit_coupling": "Only degenerate radicals' first-order lowering is counted, from their PBE0 orbitals, or for a free atom from the DFT code's built-in PBE atom."}, "check_against_measurements": "This reaction counts as unchecked, as the check had too few cases like it. On 36 measured main-group bond enthalpies (nearly all to H, halogens or alkyls, and none of them to Ga or In), ωB97M-V is off by a mean of 10 kJ/mol (3.1%), and passes the marks that were set beforehand.", "check_of_the_search": "Of 139 random reactions that were searched again, with 2.5 times the effort and other random starts, 0 of 263 species and 2 of 32 saddles came out over 4 kJ/mol lower. The largest fall in a barrier was 41 kJ/mol (13%). The reaction enthalpies moved by a mean of 0.1 kJ/mol (0.04%). That leaves out 1 whose repeat hadn't ended.", "products_less_reactants": {"enthalpy_at_298_K_kJ_per_mol": {"ωB97M-V": 520.2, "PBE0-D3(BJ)": 487.7, "r²SCAN-D4": 482.8, "ωB97M(2)": 520.5, "CCSD(T)": 527.1}, "agreement": "The 5 values agree on its sign. They span 44 kJ/mol, or 9% of ωB97M-V's.", "its_parts_kJ_per_mol": {"ωB97M-V electronic energy": 538.1, "spin–orbit shift": -0.8, "PBE0-D3(BJ) zero-point energy": -20.1, "heating to 298 K": 3.0}, "PBE0-D3(BJ)_entropy_at_298_K_J_per_mol_K": 188, "ωB97M-V_Gibbs_energy_at_1_bar_kJ_per_mol": {"298 K": 464, "500 K": 424, "700 K": 385}, "D3(BJ)_dispersion's_part_of_PBE0's_value_kJ_per_mol": 7.6}, "the_broken_bond_in_PBE0-D3(BJ)": {"ligand": "OMe", "distances_Å": {"Si–O": 1.613}, "bond_order": 0.79, "relaxed_force_constant_N_per_m": 526, "ligand's_intrinsic_charge_e": -0.45, "ligand's_Bader_charge_e": -0.81, "electronic_energy_to_part_the_unrelaxed_fragments_kJ_per_mol": 515, "their_relaxation_afterwards_kJ_per_mol": {"the rest": -4, "the ligand": -6}}, "ceilings_on_the_rate": {"method": "A rough ceiling, as no path was searched: the equilibrium constant, times the rate at which the two products would rejoin if every collision of hard spheres 5 Å across did so, and at most kT/h. A barrier to rejoining, a change of spin or the need to line up makes the real rate lower, perhaps by powers of ten. It's the forward rate alone, in the high-pressure limit, so a small molecule at a reactor's pressure can be far slower, and a surface far faster. The rates aren't checked against measurements, and an error of 10 kJ/mol changes one 8-fold at 300 °C. The methods share their entropies, whose error can be tenfold too, and isn't in the spread.", "200 °C": {"log10_of_the_rate_per_s": {"ωB97M-V": -37.5, "PBE0-D3(BJ)": -33.9, "r²SCAN-D4": -33.4, "ωB97M(2)": -37.6, "CCSD(T)": -38.3}, "spread_across_methods_in_powers_of_ten": 4.9, "in_ωB97M-V": {"set_by": "the products' parting", "ΔH_kJ_per_mol": 520, "log10_of_the_prefactor_of_exp(−ΔH/RT)_per_s": 19.8}}, "300 °C": {"log10_of_the_rate_per_s": {"ωB97M-V": -27.5, "PBE0-D3(BJ)": -24.5, "r²SCAN-D4": -24.1, "ωB97M(2)": -27.5, "CCSD(T)": -28.1}, "spread_across_methods_in_powers_of_ten": 4.0, "in_ωB97M-V": {"set_by": "the products' parting", "ΔH_kJ_per_mol": 519, "log10_of_the_prefactor_of_exp(−ΔH/RT)_per_s": 19.8}}, "400 °C": {"log10_of_the_rate_per_s": {"ωB97M-V": -20.5, "PBE0-D3(BJ)": -17.9, "r²SCAN-D4": -17.6, "ωB97M(2)": -20.5, "CCSD(T)": -21.0}, "spread_across_methods_in_powers_of_ten": 3.4, "in_ωB97M-V": {"set_by": "the products' parting", "ΔH_kJ_per_mol": 518, "log10_of_the_prefactor_of_exp(−ΔH/RT)_per_s": 19.8}}}, "species": [{"species": "SiF(OMe)3", "name": "fluorotrimethoxysilane", "formula": "C3H9FO3Si", "spin": "singlet", "starts_relaxed": {"by the learned potential": 32, "by DFT, until clearly higher": 3}, "in_PBE0-D3(BJ)": {"bonds_to_the_centre": [{"ligand": "F", "count": 1, "distances_Å": {"Si–F": 1.598}, "bond_order": 0.64, "relaxed_force_constant_N_per_m": 505, "ligand's_intrinsic_charge_e": -0.57}, {"ligand": "OMe", "count": 3, "distances_Å": {"Si–O": 1.613}, "bond_order": 0.79, "relaxed_force_constant_N_per_m": 526, "ligand's_intrinsic_charge_e": -0.45}], "angles_degrees": {"F–Si–O": [109], "O–Si–O": [110]}, "centre's_charge_e": {"intrinsic": 1.91, "Bader": 3.29}, "dipole_moment_D": 0.15, "highest_filled_level_eV": -8.54, "orbital_gap_eV": 8.4, "zero_point_energy_kJ_per_mol": 346.8, "entropy_at_298_K_J_per_mol_K": 437, "strongest_harmonic_infrared_bands_[cm⁻¹,km/mol]": [[878, 216], [901, 181], [1158, 682], [1223, 409], [3034, 165]], "atoms_Å": "Si 0.000 0.000 0.000; F -0.356 -1.402 -0.677; C 0.289 -1.030 2.460; O -0.303 -0.095 1.581; H 1.371 -0.885 2.514; H -0.136 -0.876 3.451; H 0.083 -2.056 2.144; C -2.325 1.150 -0.683; O -0.912 1.147 -0.672; H -2.655 2.027 -1.241; H -2.723 1.208 0.333; H -2.719 0.255 -1.171; C 2.172 0.413 -1.519; O 1.562 0.315 -0.249; H 1.750 1.243 -2.092; H 3.235 0.594 -1.369; H 2.050 -0.512 -2.090"}}, {"species": "SiF(OMe)2", "name": "fluorodimethoxosilicon", "formula": "C2H6FO2Si", "spin": "doublet", "⟨S²⟩_in_ωB97M-V": 0.751, "starts_relaxed": {"by the learned potential": 32, "by DFT, until clearly higher": 3}, "in_PBE0-D3(BJ)": {"bonds_to_the_centre": [{"ligand": "F", "count": 1, "distances_Å": {"Si–F": 1.596}, "bond_order": 0.69, "relaxed_force_constant_N_per_m": 503, "ligand's_intrinsic_charge_e": -0.56}, {"ligand": "OMe", "count": 2, "distances_Å": {"Si–O": 1.623}, "bond_order": 0.86, "relaxed_force_constant_N_per_m": 482, "ligand's_intrinsic_charge_e": -0.43}], "angles_degrees": {"F–Si–O": [106, 110], "O–Si–O": [108]}, "centre's_charge_e": {"intrinsic": 1.43, "Bader": 2.48}, "centre's_intrinsic_spin_population": 0.76, "dipole_moment_D": 2.36, "highest_filled_level_eV": -6.24, "orbital_gap_eV": 4.0, "zero_point_energy_kJ_per_mol": 231.3, "entropy_at_298_K_J_per_mol_K": 392, "strongest_harmonic_infrared_bands_[cm⁻¹,km/mol]": [[897, 138], [1144, 356], [1154, 98], [1210, 181], [3036, 116]], "atoms_Å": "Si 0.000 0.000 0.000; F -1.535 -0.396 0.192; C 1.884 0.649 1.826; O 0.629 0.091 1.494; H 2.702 0.026 1.454; H 1.948 0.697 2.912; H 1.989 1.657 1.418; C -0.374 1.836 -1.965; O 0.126 1.471 -0.694; H -0.109 2.878 -2.140; H -1.462 1.738 -2.003; H 0.066 1.224 -2.757"}}, {"species": "OMe", "name": "methoxyl radical", "formula": "CH3O", "smiles": "C[O]", "spin": "doublet", "⟨S²⟩_in_ωB97M-V": 0.754}], "run_times": ["search over shapes, conformers and spins, with the learned potential OrbMol-v2, 3 runs (5 to 17 atoms): 16 to 45 s each on 4 vCPUs (AMD EPYC).", "PBE0-D3(BJ) relaxations and vibrations, in the DFT code (17 atoms): 55 s on 8 vCPUs (AMD EPYC).", "single points in four functionals, with PBE0's charges and bond orders, in the DFT code (17 atoms): 45 s on 8 vCPUs (AMD EPYC).", "PBE0-D3(BJ) relaxations and vibrations, in the DFT code, 2 runs (5 to 12 atoms): 26 to 154 s each on 4 vCPUs (AMD EPYC).", "single points in four functionals, with PBE0's charges and bond orders, in the DFT code, 2 runs (5 to 12 atoms): 17 to 70 s each on 4 vCPUs (AMD EPYC).", "CCSD(T) in a triple-zeta basis, and MP2 in a quadruple-zeta one, in the DFT code, 2 runs (12 to 17 atoms): 157 to 220 s each on 16 vCPUs (AMD EPYC).", "CCSD(T) in a triple-zeta basis, and MP2 in a quadruple-zeta one, in the DFT code (5 atoms): 16 s on 4 vCPUs (AMD EPYC).", "PBE0-D3(BJ) single points of the two unrelaxed fragments, in the DFT code (12 atoms): 8 s on 4 vCPUs (AMD EPYC)."]}